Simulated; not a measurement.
{"material": "amorphous SiO₂/largely crystalline HfO₂ with an oxide layer of 50% Cs and 50% Hg", "family": "dipole layers between amorphous silica and largely crystalline hafnia", "design": {"dopant": "Hg", "codopant": "Cs", "share": 50}, "added_cations_1e14_per_cm2": {"Cs": 3.63, "Hg": 3.63}, "method": "Learned potentials made this structure. NEP89 quenched the two films, and PET-MAD relaxed them, and then, with every mass set to 25 u, melted the middle of the stack at 5000 K, held it at 3200 K for 4.5 ps, cooled it to 1400 K in 9 ps and then to 100 K, and relaxed it. r²SCAN at 500 eV (PAW, Γ point, dipole correction) then relaxed it for up to 12 steps, towards 0.12 eV/Å. Atoms tagged 0 stayed where the potentials put them, and those tagged 2 moved as one body. The undoped stacks' and crystalline oxides' values were calculated beforehand in the DFT code, with the same PAW files. A threshold shift is the vacuum step of a blank, which is the same stack with a layer of HfO₂, less this stack's.", "check_against_measurements": "This method missed its check: for six elements, differences between mean shifts were 0.32 V off, where 0.25 was allowed and predicting no change gives 0.44. That supports a large change's direction, and not its size. The other quantities are unchecked. No measured shift was compared for Cs. No measured shift was compared for Hg.", "limits": "There is no silicon channel, gate metal or fixed charge, and the layer was put at the interface by hand. The potentials have no explicit long-range electrostatics. PET-MAD's energies favour large dipoles more than r²SCAN's do, so it probably exaggerates differences between layers. The slab's free faces can set its gap. The melt's height is fixed by an assumed volume for each oxide, which the added thickness mostly repeats.", "note": "This is one small glass. Its step scatters from glass to glass by 0.6 to 1.2 V, depending on the layer, so only the mean of many is a prediction. A state's shares are as the DFT code divides it among the atoms, and another division would give other shares.", "zero_of_the_shifts": "The blank only adds HfO₂ to HfO₂, which should shift nothing, yet its vacuum step lies 0.26 ± 0.05 V from that of the stack with no layer, for an unknown cause. So the zero of these shifts is unsure by about that much, and those from the blank were mostly more negative than the measured ones.", "threshold_shift_of_all_cells_V": {"mean": -1.656, "standard_error": 0.107, "cells": 99, "mean_from_the_stack_with_no_layer": -1.392}, "r2SCAN": {"vacuum_step_hafnia_less_silica_eV": -0.695, "slab_gap_eV": 2.767, "highest_filled_state_shares": {"O": 0.82, "Si": 0.0, "Hf": 0.03, "Cs": 0.01, "Hg": 0.14}, "lowest_empty_state_shares": {"O": 0.51, "Si": 0.03, "Hf": 0.04, "Cs": 0.03, "Hg": 0.39}, "threshold_shift_V": -0.595, "largest_force_left_eV_per_angstrom": 0.545, "dopants": {"Cs": {"effective_coordination_number": 5.8, "oxygen_bond_angstrom": 3.12, "share_of_its_oxygens_on_Si": 0.42, "share_of_its_oxygens_on_Hf": 0.53}, "Hg": {"effective_coordination_number": 2.77, "oxygen_bond_angstrom": 2.121, "share_of_its_oxygens_on_Si": 0.3, "share_of_its_oxygens_on_Hf": 0.6}}, "Si_O_Si_bridges": 46, "oxygens_on_one_Si": 4, "O_O_bonds": 0}, "structure_from_the_learned_potentials": {"cell_angstrom": [10.5, 10.5, 30.0], "elements": "O O O Si O Si Si Si Si O O O Si O O Si O O Si O Si O O Si O Si O Si O Si O O O O O Si O O Si O Si O O O O O O Si O O O O O O O Si O Si Si Si Si O Si O O O O O Si O O O O Hf O Hf Hf O O O O O O O O O Hf Hf O O O Hf O Hf O O O O Hf O Hf O O O Hf O Hf Hf O O O O Hf Hf Hf O Hf Hf O Hf O O O Hf Hf Hf O O O Hf O Hf O O O O O O O O Hf O O O Cs Cs O O Hg Hg Hg O Cs O O Hg Cs O", "tags": "10100111100101111100001100001000111111010101001000010001111010110101010022122122122221112121112222212211211121221221111211112212122111212111122211111111111111", "positions_angstrom": [[3.056, 5.597, 10.247], [8.64, 5.703, 7.68], [2.719, 10.048, 9.168], [5.654, 4.928, 6.87], [6.681, 10.021, 8.979], [6.11, 1.021, 9.271], [0.492, 5.408, 11.958], [4.113, 6.647, 10.928], [1.776, 4.954, 9.405], [6.353, 4.644, 8.316], [8.553, 8.902, 7.561], [1.291, 1.427, 12.776], [1.719, 0.686, 8.661], [1.501, 3.133, 18.846], [7.679, 6.132, 11.916], [0.034, 8.479, 10.947], [5.584, 6.129, 10.535], [0.333, 9.717, 11.964], [2.967, 1.622, 6.091], [2.766, 3.223, 5.78], [8.082, 9.222, 9.059], [2.188, 3.916, 8.149], [7.538, 7.729, 9.638], [0.374, 0.866, 11.581], [8.873, 7.211, 5.532], [7.969, 4.474, 8.526], [9.904, 9.843, 5.52], [2.728, 4.519, 6.734], [9.659, 4.667, 12.509], [0.227, 0.651, 6.061], [0.451, 7.987, 6.902], [4.494, 1.259, 5.598], [7.512, 3.339, 12.15], [9.373, 9.29, 10.068], [8.464, 4.523, 10.043], [2.707, 8.502, 9.374], [1.009, 1.188, 10.079], [6.354, 8.33, 11.884], [8.563, 2.838, 6.138], [4.302, 2.026, 12.809], [8.208, 5.837, 6.109], [7.337, 1.828, 9.985], [2.876, 1.287, 7.686], [4.931, 0.944, 10.393], [8.455, 3.114, 7.752], [5.592, 3.574, 6.004], [4.111, 7.092, 12.511], [9.53, 8.482, 6.348], [0.432, 0.506, 7.677], [6.58, 5.996, 6.062], [1.726, 0.815, 5.399], [1.288, 8.201, 10.036], [4.114, 5.325, 6.995], [0.811, 6.047, 8.688], [7.326, 1.817, 5.723], [6.817, 7.121, 10.932], [4.484, 9.895, 12.637], [5.032, 0.816, 12.041], [5.112, 8.382, 13.0], [1.43, 6.865, 7.436], [7.754, 1.832, 11.564], [1.761, 5.754, 6.285], [8.285, 4.664, 11.648], [0.846, 4.471, 10.631], [8.563, 4.352, 5.453], [5.708, 8.228, 14.439], [5.712, 1.647, 7.837], [3.969, 8.104, 10.238], [5.797, 2.002, 6.266], [10.451, 7.006, 11.715], [2.737, 7.598, 8.066], [9.898, 2.016, 5.757], [8.183, 3.114, 22.787], [9.657, 10.112, 24.172], [6.789, 4.79, 20.929], [9.659, 3.113, 24.172], [1.82, 8.362, 23.069], [4.435, 8.238, 20.49], [0.453, 4.861, 24.54], [2.933, 6.612, 22.784], [1.71, 5.176, 12.994], [5.654, 6.614, 22.59], [8.512, 1.364, 24.6], [3.26, 4.863, 24.598], [8.181, 6.616, 22.788], [8.901, 8.756, 17.383], [5.342, 3.127, 20.465], [0.342, 9.951, 20.484], [0.452, 8.363, 24.542], [1.843, 6.566, 18.84], [5.652, 10.113, 22.591], [5.31, 10.032, 20.461], [8.578, 1.24, 17.274], [0.656, 6.632, 20.461], [0.406, 3.112, 22.584], [5.701, 1.362, 24.547], [2.935, 3.113, 22.784], [8.512, 8.365, 24.601], [4.406, 3.112, 24.174], [1.348, 1.362, 20.877], [7.07, 1.364, 23.076], [3.259, 1.364, 24.597], [1.639, 4.868, 20.99], [6.611, 10.081, 18.867], [7.071, 4.864, 23.074], [9.779, 8.098, 20.119], [3.148, 4.88, 18.605], [7.752, 1.408, 19.086], [0.404, 10.112, 22.585], [6.892, 8.478, 20.961], [0.404, 6.613, 22.585], [8.513, 4.865, 24.6], [5.518, 6.514, 20.333], [7.068, 8.364, 23.077], [1.822, 4.861, 23.069], [6.628, 3.113, 18.871], [8.021, 8.511, 19.199], [2.758, 1.432, 19.266], [9.091, 2.78, 19.739], [4.404, 10.112, 24.175], [1.626, 8.446, 20.968], [4.264, 4.842, 20.506], [0.13, 0.051, 15.528], [8.086, 4.669, 19.057], [1.821, 1.363, 23.068], [9.657, 6.613, 24.172], [9.092, 10.445, 19.684], [5.701, 4.862, 24.544], [6.725, 1.346, 20.926], [4.404, 6.611, 24.174], [5.656, 3.112, 22.59], [9.988, 10.389, 17.286], [4.005, 2.944, 18.718], [8.482, 4.715, 17.252], [3.259, 8.363, 24.596], [1.108, 0.015, 18.65], [0.452, 1.364, 24.54], [4.602, 6.254, 18.489], [7.227, 6.64, 19.062], [2.847, 5.065, 16.616], [0.351, 3.353, 20.436], [2.932, 10.113, 22.785], [8.181, 10.114, 22.788], [5.7, 8.363, 24.549], [6.162, 5.718, 15.95], [8.598, 8.69, 14.169], [3.84, 10.263, 18.734], [4.148, 1.344, 20.732], [2.977, 8.353, 18.594], [1.852, 10.218, 14.102], [2.719, 6.889, 15.751], [9.829, 5.18, 20.003], [0.026, 3.491, 15.766], [2.957, 8.756, 15.084], [9.309, 1.379, 11.684], [2.845, 3.445, 12.758], [5.289, 0.142, 16.043], [6.682, 0.886, 12.352]]}, "structure_after_r2SCAN": {"cell_angstrom": [10.5, 10.5, 30.0], "elements": "O O O Si O Si Si Si Si O O O Si O O Si O O Si O Si O O Si O Si O Si O Si O O O O O Si O O Si O Si O O O O O O Si O O O O O O O Si O Si Si Si Si O Si O O O O O Si O O O O Hf O Hf Hf O O O O O O O O O Hf Hf O O O Hf O Hf O O O O Hf O Hf O O O Hf O Hf Hf O O O O Hf Hf Hf O Hf Hf O Hf O O O Hf Hf Hf O O O Hf O Hf O O O O O O O O Hf O O O Cs Cs O O Hg Hg Hg O Cs O O Hg Cs O", "tags": "10100111100101111100001100001000111111010101001000010001111010110101010022122122122221112121112222212211211121221221111211112212122111212111122211111111111111", "positions_angstrom": [[3.086, 5.581, 10.189], [8.64, 5.703, 7.68], [2.702, 10.043, 9.164], [5.654, 4.928, 6.87], [6.681, 10.021, 8.979], [6.111, 1.027, 9.254], [0.47, 5.483, 11.931], [4.115, 6.649, 10.864], [1.778, 4.957, 9.396], [6.353, 4.644, 8.316], [8.553, 8.902, 7.561], [1.183, 1.747, 12.636], [1.719, 0.686, 8.661], [0.723, 4.76, 18.481], [7.668, 6.113, 11.967], [0.071, 8.555, 10.988], [5.604, 6.124, 10.581], [0.377, 9.822, 11.97], [2.967, 1.622, 6.091], [2.766, 3.223, 5.78], [8.082, 9.222, 9.059], [2.188, 3.916, 8.149], [7.522, 7.77, 9.722], [0.349, 0.955, 11.547], [8.873, 7.211, 5.532], [7.969, 4.474, 8.526], [9.904, 9.843, 5.52], [2.728, 4.519, 6.734], [9.666, 4.687, 12.481], [0.227, 0.651, 6.061], [0.451, 7.987, 6.902], [4.494, 1.259, 5.598], [7.499, 3.341, 12.163], [9.429, 9.287, 10.012], [8.453, 4.534, 10.044], [2.731, 8.502, 9.376], [1.009, 1.229, 10.039], [6.332, 8.285, 12.032], [8.563, 2.838, 6.138], [4.238, 2.084, 12.674], [8.208, 5.837, 6.109], [7.292, 1.87, 9.977], [2.876, 1.287, 7.686], [4.872, 0.97, 10.299], [8.455, 3.114, 7.752], [5.592, 3.574, 6.004], [3.987, 7.131, 12.422], [9.53, 8.482, 6.348], [0.432, 0.506, 7.677], [6.58, 5.996, 6.062], [1.726, 0.815, 5.399], [1.382, 8.172, 10.162], [4.114, 5.325, 6.995], [0.811, 6.047, 8.688], [7.326, 1.817, 5.723], [6.818, 7.13, 11.012], [4.377, 9.922, 12.462], [4.953, 0.851, 11.936], [4.938, 8.433, 12.935], [1.43, 6.865, 7.436], [7.714, 1.837, 11.554], [1.761, 5.754, 6.285], [8.281, 4.657, 11.651], [0.841, 4.512, 10.625], [8.563, 4.352, 5.453], [5.184, 8.335, 14.493], [5.712, 1.647, 7.837], [4.062, 8.092, 10.129], [5.797, 2.002, 6.266], [10.393, 7.064, 11.727], [2.737, 7.598, 8.066], [9.898, 2.016, 5.757], [7.386, 4.768, 22.359], [8.86, 11.767, 23.743], [6.027, 6.424, 20.486], [8.861, 4.767, 23.744], [1.022, 10.017, 22.64], [3.634, 9.885, 20.054], [-0.345, 6.515, 24.111], [2.135, 8.267, 22.356], [1.693, 5.283, 12.958], [4.856, 8.269, 22.162], [7.714, 3.019, 24.172], [2.463, 6.517, 24.17], [7.384, 8.27, 22.36], [8.104, 10.351, 16.995], [4.59, 4.759, 20.075], [-0.442, 11.597, 20.064], [-0.345, 10.018, 24.114], [0.992, 8.197, 18.376], [4.855, 11.768, 22.162], [4.491, 11.672, 20.04], [7.702, 2.816, 16.785], [-0.157, 8.296, 20.012], [-0.391, 4.767, 22.156], [4.903, 3.017, 24.119], [2.137, 4.768, 22.355], [7.715, 10.02, 24.172], [3.609, 4.766, 23.746], [0.538, 2.997, 20.462], [6.272, 3.019, 22.647], [2.462, 3.018, 24.169], [0.878, 6.522, 20.492], [5.828, 11.716, 18.461], [6.274, 6.518, 22.646], [8.964, 9.756, 19.741], [2.291, 6.47, 18.46], [6.946, 3.048, 18.638], [-0.394, 11.766, 22.157], [6.089, 10.126, 20.549], [-0.393, 8.268, 22.157], [7.716, 6.52, 24.171], [4.72, 8.168, 19.918], [6.27, 10.019, 22.649], [1.024, 6.516, 22.64], [5.851, 4.765, 18.423], [7.216, 10.159, 18.838], [2.002, 3.058, 18.907], [8.325, 4.422, 19.202], [3.606, 11.767, 23.747], [0.831, 10.092, 20.525], [3.492, 6.476, 20.211], [-0.606, 1.65, 15.141], [7.285, 6.352, 18.593], [1.023, 3.018, 22.64], [8.86, 8.268, 23.743], [8.319, 12.099, 19.206], [4.904, 6.517, 24.116], [5.954, 3.018, 20.484], [3.607, 8.266, 23.746], [4.858, 4.767, 22.162], [9.138, 12.005, 16.904], [3.245, 4.582, 18.446], [7.646, 6.283, 16.761], [2.462, 10.017, 24.168], [0.306, 1.616, 18.21], [-0.346, 3.018, 24.111], [3.738, 7.86, 18.165], [6.436, 8.296, 18.646], [2.222, 6.255, 16.42], [-0.476, 4.99, 20.019], [2.134, 11.768, 22.356], [7.383, 11.768, 22.359], [4.902, 10.017, 24.121], [5.053, 5.442, 15.47], [8.145, 8.254, 14.827], [3.074, 11.936, 18.347], [3.357, 2.964, 20.393], [2.231, 9.985, 18.054], [1.144, 11.162, 14.829], [2.472, 8.066, 15.668], [9.0, 6.821, 19.612], [-0.428, 4.923, 15.612], [2.736, 10.055, 15.441], [9.246, 1.35, 11.603], [2.75, 3.505, 12.659], [5.39, 0.736, 15.532], [6.592, 0.905, 12.301]]}, "run_times": ["melt and quench of 2 cells with the learned potential PET-MAD, 64 runs (158 atoms): 2,548 to 8,130 s each on 4 vCPUs (AMD EPYC, Intel Xeon).", "r²SCAN relaxation, 119 runs (158 atoms): 164 to 1,508 s each on 16 vCPUs (AMD EPYC, Intel Xeon).", "HSE06 single point, 3 runs (158 atoms): 474 to 675 s each on 16 vCPUs (AMD EPYC)."]}